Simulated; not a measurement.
{"formula": "BaSr3In", "space_group": "P2_1/c", "property": "vacancy", "of": {"defect": "Ba vacancy", "charge": 0}, "method": {"name": "r²SCAN supercell, relaxed in a fixed cell", "program": "dft", "known_error": "In 25 pure metals the vacancy's energy was 0.3 eV from the measured one on average and up to 1.1 eV off; no alloy or metallic compound was checked, and of magnetic compounds only two oxides, whose O vacancies were 0.3 and 0.9 eV too high."}, "caution": "Some of these results are doubtful; see the notes after them.", "structure": {"cell": {"a": 9.284, "b": 9.193, "c": 11.897, "beta": 102.64}, "sites": [["Ba", "4e", 0.2116, 0.0208, 0.138], ["Sr", "4e", 0.0967, 0.6406, 0.9143], ["Sr", "4e", 0.2706, 0.529, 0.2524], ["Sr", "4e", 0.4356, 0.2039, 0.4722], ["In", "4e", 0.0704, 0.2597, 0.8647]], "relaxed_in": "r²SCAN", "starting_structure": "a calculated one from the Alexandria database"}, "values": {"formation_energy_with_its_atom_put_in_its_element_eV": null, "element_as": null, "change_of_net_moment_muB": null}, "ground_state": {"method": "r²SCAN", "program": "dft", "energy_above_hull_meV_per_atom": 42, "magnetic_order": "ferromagnetic", "kind_of_order_is_decided_in_this_method": false}, "notes_on_the_results": {"notes": ["Those differ slightly, which adds to the error of any difference between the runs, and can by itself fail a check.", "Its energy isn't settled. Of the 44 atoms over 6.3 Å away, it moves 1 by more than the 0.5 Å that is allowed. The largest such move is Sr's 0.57 Å, so the supercell may be too small for it, or the crystal unstable. In a supercell of 60 atoms that repeats every 9.3 Å, the calculation gave 0.88 eV for the vacancy, against bcc Ba (space group Im-3m). The vacancy is set against the supercell relaxed without it, which lies 0.07 eV under the undistorted crystal. The cell's net moment changed by −5.33 μB. A lone vacancy's energy in this crystal may be very different, so nothing here counts as a value. A learned potential (PET-OMat) gave DFT its first guess.", "The remaining notes are on the crystal's structure and ground state.", "The magnetic order is undecided, since a rougher run with opposed spins, which are slight within the atomic spheres, ended near or below parallel spins and wasn't followed up. DFT often gives a metal weak moments that the real one lacks, so this one's may not be real."]}, "run_times": {"this_property": ["The learned potential PET-OMat, relaxations of a supercell with a vacancy (59 atoms, 1 defect position): 75 s on 16 vCPUs (AMD EPYC).", "r²SCAN relaxation in a fixed cell, 2 runs (6 k-points, spin-polarised): 16 min (60 atoms, 8 steps) and 95 min (59 atoms, 16 steps) on 16 vCPUs (Intel Xeon).", "r²SCAN single point, 2 runs (20 atoms, spin-polarised): 71 s (18 k-points) and 5.3 min (180 k-points) on 16 vCPUs (Intel Xeon).", "r²SCAN single point, 2 runs (60 k-points, spin-polarised): 34 min (60 atoms) and 74 min (59 atoms) on 32 vCPUs.", "r²SCAN single point, with its SCF unconverged (59 atoms, 6 k-points, spin-polarised): 26 min on 16 vCPUs (Intel Xeon).", "r²SCAN single point (59 atoms, 6 k-points, spin-polarised): 2.1 h on 32 vCPUs (Intel Xeon).", "Together these used 164 vCPU-hours.", "Its runs, timed or not, include those on the perfect crystal, but not any shared ones behind its element's energy."]}}